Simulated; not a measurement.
{"formula": "Cs2AgBiCl6", "space_group": "Fm-3m", "property": "band gap under pressure", "method": {"name": "r²SCAN+rVV10, from cells of slightly less and more volume with the shape and atoms relaxed, at 0 K", "program": "dft", "known_error": "In our tests of r²SCAN on nine mostly stiff crystals without moments, the gap's dE/d ln V was on average 1.0 eV from the measured one and its dE/dP 7 meV per GPa, though a soft crystal's error per GPa can be many times that."}, "notes": ["The slopes leave out spin–orbit coupling, which can change them.", "The remaining notes are on the crystal's structure and ground state.", "r²SCAN+rVV10 puts Cu's and Ag's filled d levels too high, so such a compound's gap is typically 1 to 2 eV too narrow, and can close.", "With spin–orbit coupling a gap in r²SCAN+rVV10 is usually too narrow, so it needn't be nearer the real one than the gap without."], "caution": "Some of these results are doubtful; see the notes after them.", "structure": {"cell": {"a": 10.719}, "sites": [["Cs", "8c", 0.25, 0.25, 0.25], ["Ag", "4a", 0, 0, 0], ["Bi", "4b", 0.5, 0.5, 0.5], ["Cl", "24e", 0.2486, 0, 0]], "relaxed_in": "r²SCAN+rVV10", "starting_structure": "a measured one from the Crystallography Open Database"}, "values": {"gap_slope_with_pressure_meV_per_GPa": -59.3, "gap_slope_with_log_volume_eV": 1.87, "least_direct_gap_slope_with_log_volume_eV": 0.26, "hydrostatic_bulk_modulus_GPa": 31.6}, "ground_state": {"method": "r²SCAN+rVV10", "program": "dft", "energy_above_hull_meV_per_atom": 0, "band_gap_eV": 2.13, "band_gap_with_spin_orbit_eV": 1.7, "magnetic_order": "none"}, "notes_on_the_results": {"notes": ["With 2% less and more volume (steps of 0.02 in ln V), and the shape and atoms relaxed, the pressure changes by +0.67 and −0.60 GPa, which is a bulk modulus of 31.6 GPa.", "The r²SCAN+rVV10 gap changes by −38 meV when squeezed and by +37 meV when stretched, so dE/d ln V is 1.87 eV and dE/dP is −59.3 meV per GPa.", "The least direct gap changes by −5 meV when squeezed and by +6 meV when stretched, so its dE/d ln V is 0.26 eV and its dE/dP is −8.2 meV per GPa.", "A slope of under 1 eV in the volume is within the method's error, so even its sign is unsure."]}, "run_times": {"this_property": ["r²SCAN+rVV10 relaxation in a fixed cell, 3 runs (10 atoms, 5×5×5 k-mesh): from 8 s (2 steps) to 10 s (3 steps) on 16 vCPUs (AMD EPYC), summing to 27 s.", "r²SCAN+rVV10 single point with band energies, 3 runs (10 atoms, 3×3×3 k-mesh, bands at 11 k-points): 8 s each on 4 vCPUs (AMD EPYC), summing to 24 s.", "Together these used 8.8 vCPU-minutes."]}}